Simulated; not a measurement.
{"formula": "InTiF4", "space_group": "C2/c", "property": "band gap and magnetic moments under pressure", "method": {"name": "r²SCAN+U (U = 1.4 eV on Ti), from cells of slightly less and more volume with the shape and atoms relaxed, at 0 K", "program": "dft", "known_error": "In our tests of r²SCAN on nine mostly stiff crystals without moments, the gap's dE/d ln V was on average 1.0 eV from the measured one and its dE/dP 7 meV per GPa, though a soft crystal's error per GPa can be many times that, and those tests say nothing of a magnet's slopes."}, "notes": ["The remaining notes are on the crystal's structure and ground state.", "In our tests on five chlorides and bromides, the gap in r²SCAN with a U was up to 1.5 eV too narrow. We have tested no fluoride, whose gap may be several eV too narrow.", "r²SCAN+U can choose the wrong magnetic order, or give one to a crystal that really has none.", "A U can give moments to a compound with one d electron that really has none, as it does the metal SrVO₃, and VO₂, whose ions really pair."], "caution": "Some of these results are doubtful; see the notes after them.", "values": {"gap_slope_with_pressure_meV_per_GPa": 28.6, "gap_slope_with_log_volume_eV": -0.92, "least_direct_gap_slope_with_log_volume_eV": -0.94, "log_moment_slope_with_log_volume": -0.03, "hydrostatic_bulk_modulus_GPa": 32.3}, "structure": {"cell": {"a": 13.225, "b": 5.167, "c": 5.621, "beta": 107.71}, "sites": [["In", "4e", 0, 0.2304, 0.25], ["Ti", "4c", 0.25, 0.25, 0], ["F", "8f", 0.1102, 0.3936, 0.9392], ["F", "8f", 0.207, 0.0546, 0.6734]], "relaxed_in": "r²SCAN+U (U = 1.4 eV on Ti)", "starting_structure": "a calculated one from the Open Quantum Materials Database"}, "ground_state": {"method": "r²SCAN+U", "program": "dft", "energy_above_hull_meV_per_atom": 0, "band_gap_eV": 1.77, "magnetic_order": "ferromagnetic", "kind_of_order_is_decided_in_this_method": false}, "notes_on_the_results": {"notes": ["With 2% less and more volume (steps of 0.02 in ln V), and the shape and atoms relaxed, in the same magnetic order, the pressure changes by +0.68 and −0.61 GPa, which is a bulk modulus of 32.3 GPa. Each 1% of volume changes a by 0.24%, b by 0.35% and c by 0.34%, and the angles too.", "The r²SCAN+U gap changes by +18 meV when squeezed and by −19 meV when stretched, so dE/d ln V is −0.92 eV and dE/dP is 28.6 meV per GPa.", "The gap stays direct, so the least direct gap has nearly the same slope.", "The integral of the spin density's size, which is 0.18 μB per atom, changes by +0.06% when squeezed and by −0.07% when stretched, so d ln m/d ln V is −0.03. The net moment doesn't change.", "A slope of under 1 eV in the volume is within the method's error, so even its sign is unsure.", "The remaining notes are on the crystal's structure and ground state.", "The magnetic order is undecided, since the lowest states are too close to rank with confidence."]}, "run_times": {"this_property": ["r²SCAN+U relaxation in a fixed cell, 7 runs (12 atoms, 243 k-points, spin-polarised): from 17 s (1 step) to 95 s (6 steps) on 16 vCPUs, summing to 4.9 min.", "r²SCAN+U single point with band energies, 3 runs (12 atoms, 243 k-points, spin-polarised): from 14 s (bands at 53 k-points) to 22 s (bands at 65 k-points) on 16 vCPUs, summing to 51 s.", "Together these used 91 vCPU-minutes."]}}